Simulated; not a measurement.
{"series": "Binding of L, with a charge of −1, to give Sc(III) with 3 × L, at a net charge of 0", "what_changes": "the ligand L", "about": "These values are gathered from the members' own records, and the series may have further members that aren't given here. A pair of members is compared in the methods that have both. The methods disagree on it if two put it in opposite orders, each by more than any stated margin, and it's otherwise too close to tell if one is within that margin. Signs are counted likewise. A percentage is null where the mean size is within the margin. Agreement between methods doesn't show that they're right.", "quantities": [{"quantity": "log₁₀ K of binding, with 12 outer waters", "methods_and_checks": ["Single points in def2-TZVPD and SMD water, with any CCSD(T) in a local approximation (DLPNO) and near its basis limit, on B3LYP-D4's structures and vibrations of the lowest forms that a learned potential proposed, at 25 °C. Any CCSD(T) has ωB97M-V's outer waters. All methods share their arrangements, which scatter by about 6 kJ/mol a solute, so small differences between members may be chance. Against 553 binding constants that were measured, or follow from measured constants, ωB97M-V's values with 12 outer waters were 2.5 powers of ten off on average (50% of their mean size), with a mean error of +1.8. The other methods' average misses were: PBE0-D3(BJ) 3.3, r²SCAN-D4 2.9, CCSD(T) 2.5 (on 131). Between like-charged cases that differ only in the ion or the ligand, the 2741 changes were off by 67% of their measured mean size, and 92% of the 1754 of a power of ten or more had the right sign. Within one oxidation state, the 2708 changes were off by 67% of their measured mean size, and 92% of the 1736 of a power of ten or more had the right sign. The check of ωB97M-V, whose marks were 2 powers of ten, 50% and 85%, was missed."], "members": [{"member": "fluoride, as F⁻", "note": "[ScF₂(H₂O)₄]⁺ + F⁻ ⇌ [ScF₃(H₂O)₃] + H₂O.", "ωB97M-V": 1.4, "PBE0-D3(BJ)": 0.7, "r²SCAN-D4": 1.2, "CCSD(T)": 2.8}, {"member": "peroxide, as HO₂⁻", "note": "[Sc(HO₂)₂(H₂O)₄]⁺ + HO₂⁻ ⇌ [Sc(HO₂)₃(H₂O)₃] + H₂O.", "ωB97M-V": 3.2, "PBE0-D3(BJ)": 2.9, "r²SCAN-D4": 2.4, "CCSD(T)": 3.8}], "agreement": {"margin": 0.5, "all methods": {"on_each_member's_sign": {"agree": 2, "disagree": 0}, "on_each_pair's_order": {"agree": 1, "disagree": 0}}, "PBE0-D3(BJ) against ωB97M-V": {"on_each_member's_sign": {"agree": 2, "disagree": 0}, "on_each_pair's_order": {"agree": 1, "disagree": 0}, "mean_difference": -0.5, "mean_absolute_difference_as_percent_of_the_mean_size": 21.7, "mean_absolute_difference_in_changes_between_members_as_percent_of_their_mean_size": 22.2}, "r²SCAN-D4 against ωB97M-V": {"on_each_member's_sign": {"agree": 2, "disagree": 0}, "on_each_pair's_order": {"agree": 1, "disagree": 0}, "mean_difference": -0.5, "mean_absolute_difference_as_percent_of_the_mean_size": 21.7, "mean_absolute_difference_in_changes_between_members_as_percent_of_their_mean_size": 33.3}, "CCSD(T) against ωB97M-V": {"on_each_member's_sign": {"agree": 2, "disagree": 0}, "on_each_pair's_order": {"agree": 1, "disagree": 0}, "mean_difference": 1.0, "mean_absolute_difference_as_percent_of_the_mean_size": 43.5, "mean_absolute_difference_in_changes_between_members_as_percent_of_their_mean_size": 44.4}}}, {"quantity": "log₁₀ K of binding, with no outer waters", "methods_and_checks": ["Single points in def2-TZVPD and SMD water, with any CCSD(T) in a local approximation (DLPNO) and near its basis limit, on B3LYP-D4's structures and vibrations of the lowest forms that a learned potential proposed, at 25 °C. Each species' form was chosen by ωB97M-V, allowing for outer waters, and so needn't be its lowest without them, or in another method. Against 553 binding constants that were measured, or follow from measured constants, ωB97M-V's values with no outer waters were 9.3 powers of ten off on average (185% of their mean size), with a mean error of +9.3. The other methods' average misses were: PBE0-D3(BJ) 10.0, r²SCAN-D4 10.1, LC-ωPBE-D3(BJ) 10.4, CCSD(T) 9.1 (on 188). Between like-charged cases that differ only in the ion or the ligand, the 2741 changes were off by 121% of their measured mean size, and 93% of the 1754 of a power of ten or more had the right sign. Within one oxidation state, the 2708 changes were off by 120% of their measured mean size, and 93% of the 1736 of a power of ten or more had the right sign. The check of ωB97M-V, whose marks were 2 powers of ten, 50% and 85%, was missed."], "members": [{"member": "fluoride, as F⁻", "note": "[ScF₂(H₂O)₄]⁺ + F⁻ ⇌ [ScF₃(H₂O)₃] + H₂O.", "ωB97M-V": 18.9, "PBE0-D3(BJ)": 19.0, "r²SCAN-D4": 20.3, "LC-ωPBE-D3(BJ)": 18.2, "CCSD(T)": 20.3}, {"member": "peroxide, as HO₂⁻", "note": "[Sc(HO₂)₂(H₂O)₄]⁺ + HO₂⁻ ⇌ [Sc(HO₂)₃(H₂O)₃] + H₂O.", "ωB97M-V": 10.5, "PBE0-D3(BJ)": 10.6, "r²SCAN-D4": 11.7, "LC-ωPBE-D3(BJ)": 10.0, "CCSD(T)": 11.1}], "agreement": {"margin": 0.5, "all methods": {"on_each_member's_sign": {"agree": 2, "disagree": 0}, "on_each_pair's_order": {"agree": 1, "disagree": 0}}, "PBE0-D3(BJ) against ωB97M-V": {"on_each_member's_sign": {"agree": 2, "disagree": 0}, "on_each_pair's_order": {"agree": 1, "disagree": 0}, "mean_difference": 0.1, "mean_absolute_difference_as_percent_of_the_mean_size": 0.7, "mean_absolute_difference_in_changes_between_members_as_percent_of_their_mean_size": 0.0}, "r²SCAN-D4 against ωB97M-V": {"on_each_member's_sign": {"agree": 2, "disagree": 0}, "on_each_pair's_order": {"agree": 1, "disagree": 0}, "mean_difference": 1.3, "mean_absolute_difference_as_percent_of_the_mean_size": 8.8, "mean_absolute_difference_in_changes_between_members_as_percent_of_their_mean_size": 2.4}, "LC-ωPBE-D3(BJ) against ωB97M-V": {"on_each_member's_sign": {"agree": 2, "disagree": 0}, "on_each_pair's_order": {"agree": 1, "disagree": 0}, "mean_difference": -0.6, "mean_absolute_difference_as_percent_of_the_mean_size": 4.1, "mean_absolute_difference_in_changes_between_members_as_percent_of_their_mean_size": 2.4}, "CCSD(T) against ωB97M-V": {"on_each_member's_sign": {"agree": 2, "disagree": 0}, "on_each_pair's_order": {"agree": 1, "disagree": 0}, "mean_difference": 1.0, "mean_absolute_difference_as_percent_of_the_mean_size": 6.8, "mean_absolute_difference_in_changes_between_members_as_percent_of_their_mean_size": 9.5}}}, {"quantity": "the product's shortest bond from the centre to that ligand, in Å", "methods_and_checks": ["B3LYP-D4 in C-PCM water, with no outer waters. Each species' form was chosen by ωB97M-V, allowing for outer waters, and so needn't be its lowest without them, or in another method."], "members": [{"member": "fluoride, as F⁻", "note": "In [ScF₃(H₂O)₃].", "B3LYP-D4": 1.937}, {"member": "peroxide, as HO₂⁻", "note": "In [Sc(HO₂)₃(H₂O)₃].", "B3LYP-D4": 2.049}]}]}